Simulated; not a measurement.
{"fragment": "EtCp", "formula": "C7H9", "abbreviations": {"EtCp": "ethylcyclopentadienyl, C7H9"}, "face": "Ni(111)", "about": "Part of a network of reactions for the thermal atomic layer deposition of Ni on itself. The slab was cut from the crystal at rev-vdW-DF2's lattice (a = 3.497 Å), and is 6.1 Å thick, with its lowest 50% of atoms held. It's a magnet in rev-vdW-DF2, with up to 0.7 μB on an atom, and the learned potentials that proposed its structures take no spin. In rev-vdW-DF2's tests of this slab with Cl, CO and an adatom, a finer k-mesh than the energies' moved an energy of adsorption by up to 0.01 eV (0.8%), a wider cell (where the site was the same) by 0.007 eV (0.4%), and more held layers by 0.01 eV (0.6%), where the percentages are of those energies' mean size. r²SCAN+rVV10 makes the clean slab a stronger magnet than rev-vdW-DF2 does (0.81 μB an atom against 0.65), and can stand apart on it: counted from CH₄ and H₂, it puts a C atom 0.48 eV higher, against at most 0.13 on the pure metals without spin.", "method": "Plane-wave PAW DFT. rev-vdW-DF2 made the structures and vibrations, from starts that learned potentials proposed, and r²SCAN+rVV10, optB88-vdW and RPBE are single points on those structures. optB88-vdW is close kin to rev-vdW-DF2, so their agreement shows little, and RPBE has no dispersion, so it binds large fragments too weakly. A star marks what is adsorbed. Each fragment is alone in its cell on a clean face, where a film that grows is crowded and rough. Energies are electronic, with no zero-point energy unless they say so. The slab is Ni64, with its lowest 32 atoms held, in a cell of 0.85 nm² by 25 Å, with a dipole correction. Its k-mesh is 2×2 shifted for structures and 3×3 shifted for energies, which are extrapolated from a Gaussian smearing of 0.2 eV. Each energy had a search for lower electronic states. rev-vdW-DF2's also tested for a magnet, and the other methods have spin only where it found one. Free molecules and solids were relaxed in rev-vdW-DF2 too, in cells and meshes of their own, and each method has one cutoff for them and the slab. Atoms count as bonded within 1.22 times the sum of their covalent radii plus 0.1 Å, and hollows of different stacking aren't told apart. Wavenumbers are with the slab held still, so by the reduced mass the stretch of a bond to one of its atoms is too low, by up to about half where that atom is much the lighter.", "search": "The learned potential PET-MAD relaxed 112 starts, which were made by docking it at random sites. It then tried 96 changes to the lowest. Another learned potential relaxed 144 more starts. DFT relaxed 4 of the proposed structures.", "known_errors": ["Against 9 binding energies of H, O and small molecules on Ru, Rh and Ir, derived from measurements, the mean absolute error was 0.33 eV (29% of the mean size) in rev-vdW-DF2, 0.49 (43%) in r²SCAN+rVV10, 0.33 (29%) in optB88-vdW and 0.29 (25%) in RPBE. In rev-vdW-DF2, all of them were too strong. RPBE's error is mostly that of NH₃ and two alkanes, which it binds too weakly or not at all. In rev-vdW-DF2, 7 differences between them of over 0.2 eV (0.61 on average) were 25% off, and 100% had the right sign. So rev-vdW-DF2 missed our pass mark (0.2 eV and 25%, with differences under 50% off and 85% right in sign). Trends between faces are barely tested. No measured case had a halogen, a precursor or a large ligand, or was on Mo or a compound.", "A random 75 early fragments were searched again, about three times as hard and from another seed. In rev-vdW-DF2 that found a state over 0.1 eV lower (3% of a mean formation energy) in 6 of them, by at most 0.8 eV. The larger ones among them had had about 50 to 65 starts on PET-MAD, where later ones have 112."], "first_starts_that_became_something_else_on_PET-MAD": {"cyclo[C(CH2CH3)CCHCHCH]* + H*": 5, "cyclo[C(CH2CH3)CCCHCH]* + 2 H*": 4, "cyclo[C(CH2CH3)CHCCHCH]* + H*": 3}, "formation_energy_eV": {"reaction": "7 CH4(g) → (EtCp)* + 9.5 H2(g)", "rev-vdW-DF2": 5.21, "r²SCAN+rVV10": 6.02, "optB88-vdW": 5.27, "RPBE": 7.75, "range": "2.54 eV, 42% of their mean size (0.81 eV without RPBE)", "signs": "agree"}, "in_rev-vdW-DF2": {"bonded": "C to 1 Ni (×5)", "bonds_to_the_slab_Å": {"C8–Ni(s)": [2.0], "C9–Ni(s)": [2.1], "C11–Ni(s)": [2.04], "C13–Ni(s)": [2.05], "C15–Ni(s)": [2.09]}, "own_bonds_Å": {"C1–C5": 1.54, "C5–C8": 1.51, "C8–C9": 1.47, "C9–C11": 1.44, "C11–C13": 1.47, "C8–C15": 1.47, "C13–C15": 1.44}, "bader_charge_e": -0.29, "bader_charges_e": {"C1": 0.03, "C5": 0.06, "C8": -0.09, "C9": -0.13, "C11": -0.12, "C13": -0.12, "C15": -0.13}, "work_function_eV": {"clean": 5.33, "with_it": 4.15}, "d_band_centre_of_the_bonded_atoms_when_clean_eV": -1.46, "moment_of_the_cell_μB": {"clean": 41.45, "with_it": 40.19}, "largest_move_of_a_slab_atom_Å": 0.14, "wavenumbers_cm-1": "60 65 89 109 120 196 220 295 304 350 413 575 584 663 744 753 761 769 805 861 862 928 957 963 1012 1016 1024 1136 1173 1223 1268 1279 1288 1323 1346 1356 1414 1443 1450 2909 2940 2943 3007 3011 3055 3056 3074 3085", "poses_and_their_eV_above_it_on_the_structures_mesh": [["C to 1 Ni (×5)", 0.0], ["C to 1 Ni (×5)", 0.02]], "structure_Å": "C1 0.00 0.00 4.39; H2 -0.79 0.47 4.99; H3 0.96 0.47 4.67; H4 0.05 -1.06 4.68; C5 -0.29 0.16 2.89; H6 -1.27 -0.29 2.65; H7 -0.37 1.23 2.64; C8 0.79 -0.48 2.05; C9 0.95 -1.95 2.02; H10 0.17 -2.62 2.38; C11 2.35 -2.28 2.04; H12 2.76 -3.21 2.44; C13 3.11 -1.02 2.04; H14 4.12 -0.93 2.43; C15 2.15 0.07 2.02; H16 2.38 1.07 2.39; Ni(s) 0.43 -0.30 0.09; Ni(s) 1.68 -2.50 0.12; Ni(s) 2.96 -0.28 0.13"}, "run_times": ["a search for a fragment's poses with the learned potential PET-MAD (80 atoms): 986 s on 16 vCPUs (Intel Xeon).", "relaxations with a learned potential, and not DFT (80 atoms): 14 s on one shared H100.", "rev-vdW-DF2 relaxation of a slab, 5 runs (64 to 80 atoms): 78 to 1,822 s each on 16 vCPUs (AMD EPYC, Intel Xeon).", "rev-vdW-DF2 single point on a slab, with a search for lower electronic states, 3 runs (64 to 80 atoms): 123 to 237 s each on 16 vCPUs (AMD EPYC).", "r²SCAN+rVV10 single point on a slab, with a search for lower electronic states, 2 runs (64 to 80 atoms): 668 to 859 s each on 16 vCPUs (AMD EPYC).", "optB88-vdW single point on a slab, with a search for lower electronic states, 2 runs (64 to 80 atoms): 154 to 463 s each on 16 vCPUs (AMD EPYC, Intel Xeon).", "RPBE single point on a slab, with a search for lower electronic states, 2 runs (64 to 80 atoms): 187 to 492 s each on 16 vCPUs (Intel Xeon).", "rev-vdW-DF2 force constants of an adsorbate by finite differences in the DFT code, 3 runs (80 atoms): 735 to 2,146 s each on 16 vCPUs (AMD EPYC, Intel Xeon)."]}